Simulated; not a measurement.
{"formula": "C13H16O5", "space_group": "C2", "property": "orbital make-up of the electronic states", "method": {"name": "r²SCAN+rVV10, with Löwdin's projections of the states", "program": "our DFT code", "known_error": "In our tests on 61 crystals, our DFT code and VASP agreed within 0.05 eV on a centre and 1 point on a share nine times in ten, but another choice of orbitals often changes a share by 10 to 60% of itself, and typically moves a centre by 0.1 eV, or by 0.3 for an early metal's d and 0.7 for a metal's p."}, "notes": ["Our DFT code projects the states on free atoms' orbitals, made orthogonal by Löwdin's method, and our own script averages over energy, so counts and shares are approximate.", "A shell's centre is the mean energy of the middle 80% of its filled states, over all its element's atoms, and its marks are the means around their 10% and 90% points. Its count includes its share of the bonds, so a formally empty shell has one too.", "Energies are from the valence-band top, and states are counted down to −12 eV. A shell may have gaps between its marks, so its centre is a mean and needn't be a level. Weight in a distant band can pull a mark far out, and the centre too.", "The shares of the highest filled and the lowest empty state are means over any states that are degenerate with them. Those within 0.3 eV can differ, since a flatter band nearby can outweigh that state.", "The rest of the states lies in shells that aren't named, such as most elements' outer s, or in no orbital, as between the atoms.", "The remaining notes are on the crystal's structure and ground state.", "In a crystal of molecules, the gap in r²SCAN+rVV10 was typically 35 to 45% narrower than by G₀W₀ in our tests."], "caution": "Some of these results are doubtful; see the notes after them.", "structure": {"cell": {"a": 11.769, "b": 5.583, "c": 17.602, "beta": 101.11}, "sites": [["C", "4c", 0.0111, 0, 0.3865], ["C", "4c", 0.0285, 0.8021, 0.7242], ["C", "4c", 0.0535, 0.5185, 0.9098], ["C", "4c", 0.0946, 0.6752, 0.6694], ["C", "4c", 0.093, 0.7048, 0.2789], ["C", "4c", 0.1024, 0.3625, 0.8635], ["C", "4c", 0.1153, 0.7174, 0.9429], ["C", "4c", 0.1392, 0.9355, 0.4052], ["C", "4c", 0.1646, 0.7076, 0.3621], ["C", "4c", 0.214, 0.4033, 0.8501], ["C", "4c", 0.2239, 0.1005, 0.1154], ["C", "4c", 0.2269, 0.7569, 0.9306], ["C", "4c", 0.235, 0.736, 0.201], ["H", "4c", 0.0076, 0.1577, 0.5812], ["H", "4c", 0.0334, 0.4867, 0.0803], ["H", "4c", 0.0529, 0.211, 0.8361], ["H", "4c", 0.0708, 0.4872, 0.6604], ["H", "4c", 0.0756, 0.8101, 0.7839], ["H", "4c", 0.0777, 0.8421, 0.9782], ["H", "4c", 0.0873, 0.518, 0.2587], ["H", "4c", 0.1268, 0.8243, 0.5106], ["H", "4c", 0.1374, 0.1312, 0.1261], ["H", "4c", 0.1881, 0.6939, 0.6892], ["H", "4c", 0.1842, 0.0874, 0.3854], ["H", "4c", 0.1966, 0.4781, 0.4467], ["H", "4c", 0.1969, 0.1768, 0.7512], ["H", "4c", 0.201, 0.5746, 0.1684], ["H", "4c", 0.2249, 0.4106, 0.0428], ["H", "4c", 0.2429, 0.2075, 0.6409], ["O", "4c", 0.0207, 0.0422, 0.6935], ["O", "4c", 0.0604, 0.8055, 0.5979], ["O", "4c", 0.1374, 0.4978, 0.3996], ["O", "4c", 0.1439, 0.8521, 0.2288], ["O", "4c", 0.1798, 0.9163, 0.4858]], "relaxed_in": "r²SCAN+rVV10", "starting_structure": "a measured one from the Crystallography Open Database"}, "values": {"filled_shells": {"C 2p": {"electrons_per_atom": 2.7, "centre_eV": -5.07, "lower_mark_eV": -9.4, "upper_mark_eV": -1.2}, "H 1s": {"electrons_per_atom": 0.7, "centre_eV": -5.62, "lower_mark_eV": -10.0, "upper_mark_eV": -1.9}, "O 2p": {"electrons_per_atom": 4.6, "centre_eV": -3.8, "lower_mark_eV": -8.6, "upper_mark_eV": -0.7}}, "shares_within_0.3_eV_of_the_valence_band_top_percent": {"O 2p": 61, "C 2p": 27, "H 1s": 10, "the rest": 3}, "shares_within_0.3_eV_of_the_conduction_band_bottom_percent": {"C 2p": 88, "H 1s": 3, "the rest": 8}, "shares_of_the_highest_filled_state_percent": {"O 2p": 64, "C 2p": 25, "H 1s": 8, "the rest": 3}, "shares_of_the_lowest_empty_state_percent": {"C 2p": 88, "H 1s": 3, "the rest": 8}}, "ground_state": {"method": "r²SCAN+rVV10", "program": "our DFT code", "energy_above_hull_meV_per_atom": 227, "magnetic_order": "none"}, "notes_on_the_results": {"notes": ["What a shell has below the lowest energy that is counted, as in the 2s bands of N, O and F, is left out, so its count can be short. That limit may run through a band here, so the marks and centres of H 1s may depend on it.", "The remaining notes are on the crystal's structure and ground state.", "Its volume ends 7% smaller than in the measured structure from which it began. The calculation leaves out thermal and zero-point expansion."]}, "run_times": {"this_property": ["Our DFT code, r²SCAN+rVV10 single point with density of states (68 atoms, 75 k-points, 484-point k-mesh for the density of states): 3.9 min on 16 vCPUs (AMD EPYC)."]}}